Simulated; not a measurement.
{"formula": "CdGa4Sb4Se", "space_group": "R3m", "property": "piezoelectric response", "method": {"name": "r²SCAN+rVV10, from the Berry phases and stresses of strained cells, the Born charges and the vibrations at Γ, at 0 K, with the response to a field in r²SCAN", "program": "dft", "known_error": "In our tests of r²SCAN on three crystals like wurtzite, d₃₃ was 2 to 20% from the measured one, and a soft crystal's coefficients, or those whose electrons' and atoms' parts largely cancel, can be much further off."}, "notes": ["The coefficients are the independent ones of one domain, in Voigt's notation, with x along a and y in the plane of a and b. e is for a held strain, and d for a free crystal.", "The values leave out spin–orbit coupling.", "The remaining notes are on the crystal's structure and ground state.", "The ground state's two gaps alone don't show whether spin–orbit coupling has inverted the bands.", "With spin–orbit coupling a gap in r²SCAN+rVV10 is usually too narrow, unless the bands are inverted, so it needn't be nearer the real one than the gap without."], "caution": "Some of these results are doubtful; see the notes after them.", "values": {"largest_longitudinal_e_C_per_m2": null, "largest_longitudinal_d_pC_per_N": null, "largest_shear_d_pC_per_N": null, "size_of_hydrostatic_d_pC_per_N": null, "largest_longitudinal_g_mV_m_per_N": null, "largest_thickness_coupling_k2_percent": null, "largest_shear_thickness_coupling_k2_percent": null, "largest_clamped_film_e31f_C_per_m2": null, "largest_harvesting_figure_GPa": null, "e_C_per_m2": null, "d_pC_per_N": null}, "structure": {"cell": {"a": 4.312, "c": 53.014}, "sites": [["Cd", "3a", 0, 0, 0], ["Ga", "3a", 0, 0, 0.1981], ["Ga", "3a", 0, 0, 0.3986], ["Ga", "3a", 0, 0, 0.5979], ["Ga", "3a", 0, 0, 0.7982], ["Sb", "3a", 0, 0, 0.1481], ["Sb", "3a", 0, 0, 0.5479], ["Sb", "3a", 0, 0, 0.7481], ["Sb", "3a", 0, 0, 0.9478], ["Se", "3a", 0, 0, 0.3526]], "relaxed_in": "r²SCAN+rVV10", "starting_structure": "a calculated one, made by putting other elements into a structure from the Materials Project or the Crystallography Open Database and relaxing it with the learned potential PET-OMat"}, "ground_state": {"method": "r²SCAN+rVV10", "program": "dft", "energy_above_hull_meV_per_atom": 7, "magnetic_order": "none"}, "notes_on_the_results": {"notes": ["The numbers that follow are only as calculated, and are too unsure to count as results. The response to a field didn't converge with the k-points. The DFT code puts the error of ε∞ at 5.7.", "Piezoelectric stress coefficients, with x along a and y in the plane of a and b: e₁₅ = −0.07, e₂₂ = −0.11, e₃₁ = −0.07 and e₃₃ = 0.10 C/m². Strain coefficients, for a free crystal, as calculated but too unsure to count: d₁₅ = −1.6, d₂₂ = −1.4, d₃₁ = −0.8 and d₃₃ = 1.3 pC/N.", "Elastic constants, with the atoms free and no field: C₁₁ = 102, C₁₂ = 33.9, C₁₃ = 28.9, C₃₃ = 111, C₄₄ = 25.3 and C₁₄ = −8.4 GPa.", "The longitudinal e is largest in size along (x, y, z) = (0.00, 0.94, 0.33), at −0.15 C/m². Of that, −0.74 comes from the electrons with the atoms held, and +0.59 from the atoms' shifts, to which the vibration at 228 cm⁻¹ (63% Ga and 37% Sb, by kinetic energy) gives +0.30.", "A plate's most nearly longitudinal thickness vibration has a coupling k² of up to 0.2%, with the plate's normal along (x, y, z) = (0.00, 0.94, 0.34). Along it, the static permittivity with the cell held is 15.2, and the stiffness against stretching is 107 GPa. A shear thickness vibration's k² is up to 0.3%, with the normal along a.", "In a film that its substrate holds in the plane, the transverse coefficient e₃₁,f, which is the charge on its faces for a stretch in the plane, is up to 0.13 C/m² in size, with the film's normal along (x, y, z) = (0.00, −0.85, 0.53). The harvesting figure e₃₁,f²/ε is up to 0.1 GPa, with the normal along (x, y, z) = (0.00, −0.85, 0.53), where the film's relative permittivity is 15.1.", "In size, the largest longitudinal d is 1.9 pC/N, along (x, y, z) = (0.00, 0.95, 0.32). The largest voltage coefficient g of a plate with electrodes on its faces, which is d over the free crystal's permittivity, both along its normal, is 13.8 mV m/N, along (x, y, z) = (0.00, 0.95, 0.32). The largest shear coefficient of any cut is 3.3 pC/N in size, with the field along a, and the shear in a plane that contains the field. The hydrostatic coefficient, which is the polarisation that an equal pressure on all sides gives, is 0.3 pC/N in size. For a field along the polar axis, in whichever sense gives the larger result, the least of the three principal strain coefficients is −0.8 pC/N. That is no further from zero than its error of 0.8 pC/N, so its sign isn't settled.", "The electrons' and the atoms' parts largely cancel, so e and the figures that follow from it are rough.", "The remaining notes are on the crystal's structure and ground state.", "In r²SCAN+rVV10, a gap as narrow as this crystal's is often half the real one, or less."]}, "run_times": {"this_property": ["r²SCAN+rVV10 finite-difference Γ-point phonons with their ground state (10 atoms, 169 k-points): 8.1 min on 16 vCPUs (AMD EPYC).", "r²SCAN DFPT permittivity and Born charges with their ground state, 2 runs (10 atoms): 8.3 min (169 k-points, 1,176-point k-mesh for the field's response in a reduced basis) and 16 min (675 k-points, 1,280-point k-mesh for the field's response in a reduced basis) on 32 vCPUs (AMD EPYC).", "r²SCAN+rVV10 single point with Berry-phase polarisation, 5 runs (10 atoms, 11×11×11 k-mesh): 3.6 to 10 min each on 16 vCPUs (Intel Xeon), summing to 32 min.", "Together these used 23 vCPU-hours."]}}